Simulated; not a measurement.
{"formula": "AgGaTe2", "space_group": "P2_1/c", "property": "relaxed structure and formation energy", "method": {"name": "r²SCAN+rVV10", "program": "dft"}, "notes": ["A learned potential took the relaxation's first steps, and DFT finished it. No distortion of lower symmetry was looked for, except any that an order of spins or orbitals brings, so the crystal may be unstable against one.", "The values with spin–orbit coupling rest on a further run, with no atom moved. All the others leave it out.", "The hull is built from a list of measured and predicted phases of these elements, in the same method. Most of those were relaxed by a learned potential and then loosely by DFT, which in a few left the potential's cell as it was.", "In our tests the cohesive energies of 22 transition metals missed by 0.4 eV per atom on average, and a compound carries its elements' errors in proportion.", "A label such as Te1 counts that element's sites, in the structure's order.", "The formation energy is relative to fcc Ag, α-Ga and trigonal Te.", "r²SCAN+rVV10 puts Cu's and Ag's filled d levels too high, so such a compound's gap is typically 0.6 to 1.1 eV too narrow, and can close."], "values": {"formation_energy_eV_per_atom": -0.257, "energy_above_hull_meV_per_atom": 44, "cohesive_energy_eV_per_atom": 3.06, "band_gap_eV": 0.87, "gap_is_direct": false, "least_direct_gap_eV": 0.92, "density_g_per_cm3": 6.12, "volume_Å3_per_atom": 29.36, "magnetic_order": "none", "formation_energy_with_spin_orbit_eV_per_atom": -0.25, "band_gap_with_spin_orbit_eV": 0.78, "least_direct_gap_with_spin_orbit_eV": 0.78, "dimensions_of_bonding": 3, "is_polar": false, "nearest_neighbours_Å": {"Ga–Te": 2.63, "Ag–Te": 2.79}, "neighbours": {"Ag": "4 Te (2 at 2.79, 1 at 2.85 and 1 at 2.91 Å) and 1 Ag at 3.15 Å [AgTe₄, with angles of 84 to 124°]", "Ga": "4 Te (2 at 2.63, 1 at 2.64 and 1 at 2.65 Å) [GaTe₄ tetrahedron, angles 96 to 119°]", "Te1": "2 Ga at 2.64 and 2.65 Å and 2 Ag at 2.79 and 2.85 Å", "Te2": "2 Ga at 2.63 Å and 2 Ag at 2.79 and 2.91 Å"}, "shortest_distances_of_other_pairs_Å": {"Ga–Ga": 3.5, "Ag–Ga": 3.86}, "lowest_mixture_of_other_formulas": [{"formula": "AgGa5Te8", "space_group": "C2", "share_of_atoms": 0.7, "formation_energy_eV_per_atom": -0.359, "structure_is_by_analogy": true}, {"formula": "Ag2Te", "space_group": "P2_1/c", "share_of_atoms": 0.3, "formation_energy_eV_per_atom": -0.081, "structure_is_from": "the Materials Project"}], "energy_above_that_mixture_meV_per_atom": 19}, "measured": ["Measured on AgGaTe2 (chalcopyrite, I-42d): band gap 1.32 eV (direct).", "Measured on AgGaTe2 (chalcopyrite, I-42d): band gap 1.32 eV (298 K, direct).", "Measured on AgGaTe2 (chalcopyrite, I-42d): band gap 1.35 eV.", "Measured on AgGaTe2 (I-42d): cohesive energy 2.81 eV per atom (mass spectrometry).", "Measured on AgGaTe2 (I-42d): cohesive energy 2.81 eV per atom (heat of atomization).", "Measured on AgGaTe2 (chalcopyrite, I-42d): density 6.05 g/cm³ (X-ray).", "Measured on AgGaTe2 (I-42d): formation enthalpy -140.2 kJ/mol.", "Measured on GaAgTe2 (I-42d): volume 29.51 Å³/atom (diffraction)."], "structure": {"cell": {"a": 8.365, "b": 8.196, "c": 7.517, "beta": 114.28}, "sites": [["Ag", "4e", 0.1181, 0.1088, 0.4298], ["Ga", "4e", 0.336, 0.6303, 0.5051], ["Te", "4e", 0.1596, 0.6601, 0.7262], ["Te", "4e", 0.3204, 0.1494, 0.8279]], "relaxed_in": "r²SCAN+rVV10", "before_relaxation": {"source": "a calculated one from the Open Quantum Materials Database", "space_group": "P2_1/c", "cell": {"a": 8.444, "b": 8.406, "c": 7.628, "beta": 114.09}, "sites": [["Ag", "4e", 0.1256, 0.1112, 0.4279], ["Ga", "4e", 0.3371, 0.631, 0.5091], ["Te", "4e", 0.1588, 0.662, 0.7305], ["Te", "4e", 0.3172, 0.1447, 0.8275]]}}, "notes_on_the_results": {"notes": ["Through its 4 Te, Ag shares corners with 4 Ag (Ag–Te–Ag 102 to 119°) and 8 Ga. Through its 4 Te, Ga shares an edge with 1 Ga, and corners with 8 Ag and 2 Ga (Ga–Te–Ga 107°).", "The crystal lies 44 meV per atom above another structure of this formula, a measured one (COD 1509354) in space group I-42d. That structure has a formation energy of −0.301 eV per atom and 30.2 Å³ per atom, and is listed with 8 atoms in its primitive cell. On its own mesh of k-points, that structure's gap is 0.8 eV in r²SCAN+rVV10 (a full calculation, which looks between those k-points, may find it up to 1 eV narrower, or closed).", "No moments survive from a start with parallel spins.", "The band gap is indirect, from the zone-boundary point k = (0.5, 0, 0) to Γ. The least direct gap lies at Γ. Here k is in the reciprocal axes of the conventional cell."], "on_the_method": {"known_error": "On compounds with a large volume per atom in our tests, it missed measured formation enthalpies by 0.06 eV per atom and volumes by 1.7% on average. Its competing phases and elements may have used any of our builds. Put on one zero, their energies agreed within 0.13 meV per atom in nine of ten, but about one magnetic run in fifty ended in another state."}}, "run_times": {"relaxation_and_ground_state": ["The learned potential PET-MAD, first guess at the structure, which DFT may not use (16 atoms): 14 s on 4 vCPUs (AMD EPYC).", "r²SCAN+rVV10 single point, 3 runs (16 atoms): from 10 s (3×3×3 k-mesh, spin-polarised) to 20 s (128 k-points) on 16 vCPUs (AMD EPYC), summing to 47 s.", "r²SCAN+rVV10 single point (16 atoms, 36 k-points): 18 s on 4 vCPUs (AMD EPYC).", "r²SCAN+rVV10 relaxation (16 atoms, 48 k-points, 6 steps): 19 s on 16 vCPUs (AMD EPYC).", "r²SCAN+rVV10 single point with band energies, 2 runs (16 atoms, 48 k-points): 7 s (bands at 20 k-points) and 30 s (bands at 105 k-points) on 16 vCPUs (AMD EPYC).", "r²SCAN+rVV10+SOC single point with band energies (16 atoms, 36 k-points, bands at 14 k-points): 34 s on 16 vCPUs (AMD EPYC).", "Together these used 39 vCPU-minutes."]}}